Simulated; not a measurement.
{"formula": "CsK2Ho(PO4)2", "space_group": "P-3m1", "property": "Seebeck coefficient against doping and temperature", "of": {"carriers": "holes"}, "method": {"name": "Boltzmann equation at a constant relaxation time, on HSE06's bands without spin–orbit coupling, as our own script fitted them to its levels and r²SCAN's", "program": "Our DFT code and BoltzTraP2 26.3.1", "known_error": "In our only tests with gaps over 1 eV in r²SCAN, on three oxides and TiCoSb, whose gaps reach 2.2 eV, it fell short of all 14 measured coefficients, typically by a third. Those tests were with spin–orbit coupling."}, "notes": ["BoltzTraP2 interpolated the bands from 64 k-points that symmetry leaves distinct, and misses further points near the edges by about 2 meV.", "Each mass is that of one parabolic band with as many holes and the same conductivity or Seebeck coefficient.", "The values without an axis are for grains of all orientations side by side.", "While one sign of carrier conducts, the coefficient depends on how the relaxation time changes with energy, and not on its length. The second set of values has scattering in proportion to the density of states, which in doped crystals missed measurements by more, nearly always falling short, and sometimes had the wrong sign.", "Doping only moves the Fermi level in the static crystal's bands, which is crude at 10²¹ per cm³. Phonon drag and polarons are left out, and whether the crystal can be so doped or so heated isn't calculated.", "The remaining notes are on the crystal's structure and ground state.", "Ho is calculated as trivalent, with its 4f electrons held in the core, so their moment and levels are left out. Its PAW file is pslibrary's, regenerated with an added f projector that was set by agreement with VASP.", "The gap in r²SCAN is usually too narrow, but the 4f levels that are left out, above all Pr's and Tb's, can really lie inside a wide gap, and make the real one narrower still."], "caution": "Some of these results are doubtful; see the notes after them.", "values": {"net_doping_per_cm3": [1e+18, 1e+19, 1e+20, 1e+21], "seebeck_coefficient_microvolt_per_K": {"300 K": [793, 594, 396, 201], "600 K": [842, 644, 445, 246], "900 K": [866, 668, 469, 270]}, "seebeck_coefficient_with_scattering_by_density_of_states_microvolt_per_K": {"300 K": [743, 545, 349, 172], "600 K": [836, 638, 440, 246], "900 K": [871, 673, 474, 277]}, "seebeck_coefficient_by_axis_microvolt_per_K": {"a": {"300 K": [793, 594, 396, 202], "600 K": [847, 648, 450, 251], "900 K": [870, 672, 473, 274]}, "c": {"300 K": [793, 594, 396, 199], "600 K": [837, 638, 440, 240], "900 K": [861, 662, 464, 264]}}, "conductivity_over_relaxation_time_1e18_per_ohm_m_s": {"300 K": [0.0051, 0.051, 0.5, 4.8], "600 K": [0.0038, 0.038, 0.38, 3.7], "900 K": [0.0031, 0.031, 0.31, 3.0]}, "conductivity_over_relaxation_time_by_axis_1e18_per_ohm_m_s": {"a": {"300 K": [0.004, 0.04, 0.4, 3.8], "600 K": [0.0031, 0.031, 0.31, 3.0], "900 K": [0.0026, 0.026, 0.26, 2.5]}, "c": {"300 K": [0.0072, 0.072, 0.72, 6.9], "600 K": [0.0053, 0.053, 0.53, 5.1], "900 K": [0.0042, 0.042, 0.42, 4.0]}}, "fermi_level_below_the_valence_band_top_eV": {"300 K": [-0.18, -0.12, -0.06, 0.01], "600 K": [-0.41, -0.29, -0.17, -0.04], "900 K": [-0.65, -0.47, -0.29, -0.11]}, "conductivity_mass_in_electron_masses": {"300 K": [5.6, 5.6, 5.6, 5.9], "600 K": [7.4, 7.4, 7.4, 7.7], "900 K": [9.1, 9.1, 9.1, 9.4]}, "seebeck_mass_in_electron_masses": {"300 K": [10, 10, 10, 9.7], "600 K": [7.4, 7.4, 7.4, 7.1], "900 K": [6.0, 6.0, 5.9, 5.7]}, "highest_power_factor_over_relaxation_time_1e10_W_per_m_K2_s": {"300 K": 19, "600 K": 22, "900 K": 22}, "doping_at_that_power_factor_per_cm3": {"300 K": 1e+21, "600 K": 1e+21, "900 K": 1e+21}, "seebeck_coefficient_at_that_power_factor_microvolt_per_K": {"300 K": 201, "600 K": 246, "900 K": 270}, "gap_of_these_bands_eV": 6.8}, "structure": {"cell": {"a": 5.651, "c": 7.955}, "sites": [["Cs", "1a", 0, 0, 0], ["K", "2d", "1/3", "2/3", 0.254], ["Ho", "1b", 0, 0, 0.5], ["P", "2d", "1/3", "2/3", 0.7313], ["O", "2d", "1/3", "2/3", 0.9214], ["O", "6i", 0.1849, 0.8151, 0.6624]], "relaxed_in": "r²SCAN", "starting_structure": "a measured one from the Crystallography Open Database"}, "ground_state": {"method": "r²SCAN", "program": "our DFT code", "energy_above_hull_meV_per_atom": 0, "magnetic_order_without_4f_moments": "none"}, "notes_on_the_results": {"notes": ["The holes are so heavy that they may hop rather than move in bands, which the calculation assumes.", "The bands are r²SCAN's, corrected by a fit to HSE06's own levels at 55 k-points. Near the edges the fit misses a point that is left out of it by about 1 meV, on average.", "The bands have a gap of 6.80 eV, against a gap of 5.81 eV in r²SCAN. The 4f electrons of Ho are held in the core. That leaves out their moments, which would scatter the carriers, and their levels, which may lie in the gap and trap them.", "Within 0.3 eV of their top, the valence bands have maxima at A (one valley, shared by 2 bands), at K (2 valleys, 0.03 eV lower) and at Γ (one valley, shared by 2 bands, 0.26 eV lower). Valleys with a barrier of under 15 meV between them count as one.", "These bands leave out spin–orbit coupling, which our DFT code can't give with the PAW files that we made to hold 4f in the core. It would change the coefficient wherever it splits or moves a band's edge, and may well split the holes', which several bands share. In VASP's r²SCAN, the bands have a gap of 5.80 eV with it, and a gap of 5.81 eV without.", "The highest power factor is sought among the dopings of 10¹⁷ to 10²¹ per cm³ that give the coefficient the carriers' own sign, and leave the Fermi level within 0.5 eV of the gap. At 300, 600 and 900 K it is still rising at one of those limits."]}, "run_times": {"this_property": ["Our DFT code, r²SCAN single point with band energies, 5 runs (14 atoms, 48 k-points): from 9 s (bands at 7 k-points) to 40 s (bands at 66 k-points) on 4 vCPUs (Intel Xeon), summing to 89 s.", "Gaussian-process model of a hybrid's correction to the bands, 3 runs: 2 s each on 4 vCPUs (AMD EPYC), summing to 6 s.", "Our DFT code, HSE06 single point with band energies, 2 runs (14 atoms, 36 k-points, light settings): 3.3 min (bands at 20 k-points) and 3.9 min (bands at 28 k-points) on 16 vCPUs (Intel Xeon).", "BoltzTraP2, band interpolation and Boltzmann transport (14 atoms, 10 bands, 64 irreducible k-points): 7 s on 4 vCPUs (AMD EPYC).", "BoltzTraP2, band interpolation and search for valleys (14 atoms, 10 bands, 64 irreducible k-points): 3 s on 4 vCPUs (AMD EPYC).", "Together these used 2.0 vCPU-hours."]}}